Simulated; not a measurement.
{"formula": "CsTlSnBr6", "space_group": "P312", "property": "effective masses", "method": {"name": "r²SCAN+rVV10 without spin–orbit coupling or phonons, as the bare bands' conductivity masses, averaged over each edge's carriers at 300 K", "program": "The DFT code and BoltzTraP2 26.3.1", "known_error": "We have no test on bands as narrow as its holes', whose masses depend strongly on the functional, and whose real carriers often hop as small polarons, while in our tests the electrons' masses of 12 semiconductors were 8% off HSE06's."}, "notes": ["A carrier's mass is the harmonic mean over directions.", "The distance to the next band is the least at one k-point, among the states within 0.1 eV of the edge.", "A density-of-states mass gives the effective density of states at 300 K, and can lie under the conductivity mass where a band isn't parabolic.", "Spin–orbit coupling on its heavy atoms can change the masses markedly.", "Coordinates of k are in the reciprocal axes of the conventional cell.", "The remaining notes are on the crystal's structure and ground state.", "Without spin–orbit coupling, the gap in r²SCAN+rVV10 of a halide of Tl or Pb is typically about 10% too narrow."], "structure": {"cell": {"a": 7.997, "c": 6.821}, "sites": [["Cs", "1a", 0, 0, 0], ["Tl", "1d", "1/3", "2/3", 0.5], ["Sn", "1f", "2/3", "1/3", 0.5], ["Br", "6l", 0.4051, 0.0617, 0.7241]], "relaxed_in": "r²SCAN+rVV10", "starting_structure": "a calculated one from the Alexandria database"}, "values": {"electron_mass_mₑ": 1.9, "electron_masses_by_direction_mₑ": {"in the ab plane": 2.3, "along c": 1.4}, "electron_density_of_states_mass_mₑ": 1.6, "effective_density_of_conduction_states_at_300_K_per_cm3": 5.3e+19, "conduction_bottom_at": "Γ", "distance_to_the_next_conduction_band_eV": 2.49, "hole_mass_mₑ": 5.5, "hole_masses_by_direction_mₑ": {"in the ab plane": 5.1, "along c": 6.7}, "hole_density_of_states_mass_mₑ": 5.6, "effective_density_of_valence_states_at_300_K_per_cm3": 3.3e+20, "valence_top_at": "near k = (0.33, 0.33, 0.29)", "distance_to_the_next_valence_band_eV": 0.37}, "ground_state": {"method": "r²SCAN+rVV10", "program": "dft", "energy_above_hull_meV_per_atom": 123, "magnetic_order": "none"}, "run_times": {"this_property": ["r²SCAN+rVV10 single point with band energies, 3 runs (9 atoms, 36 k-points): from 13 s (bands at 1 k-point) to 27 s (bands at 36 k-points) on 4 vCPUs (Intel Xeon), summing to 61 s.", "r²SCAN+rVV10 single point with band energies, 3 runs (9 atoms, 36 k-points): from 6 s (bands at 148 k-points) to 44 s (bands at 320 k-points) on 16 vCPUs, summing to 76 s.", "BoltzTraP2, band interpolation and Boltzmann transport (9 atoms, 3 bands, 172 irreducible k-points): 2 s on 4 vCPUs (Intel Xeon).", "Together these used 24 vCPU-minutes."]}}